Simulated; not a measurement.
{"formula": "Sr2PdSn2O8", "space_group": "C2/m", "property": "electronic permittivity and Born charges", "method": {"name": "HSE06 perturbation theory, with the ions held, on the structure from r²SCAN", "program": "dft", "known_error": "In our tests of HSE06 on 19 crystals without moments, the electronic permittivity was typically 2% from the measured one, and at worst 35% too low."}, "notes": ["The indices and the reflectance, at normal incidence, hold well below the gap and above the vibrations, and the polarisability is by Clausius and Mossotti's relation. A single permittivity is a mean over directions, and the single index and the reflectance follow from the mean electronic permittivity. The principal indices are listed lowest first, and the birefringence is their spread.", "Tensors have x along a and y in the plane of a and b, and a Born tensor is that of the atom at its site's listed position, with a row for each direction of the field. An element's sites are numbered in the structure's order.", "The structure's stability wasn't tested in HSE06.", "The values leave out spin–orbit coupling.", "The remaining notes are on the crystal's structure and ground state.", "The gap of an oxide of Zn, Cd, In or tetravalent Sn in r²SCAN is often half the real one."], "values": {"electronic_permittivity": 3.93, "refractive_index": 1.98, "principal_refractive_indices": [1.809, 2.009, 2.116], "birefringence": 0.307, "reflectance_below_the_gap": 0.108, "electronic_polarisability_Å3_per_formula_unit": 22.2, "electronic_permittivity_tensor": [[3.48, 0, -0.46], [0, 4.04, 0], [-0.46, 0, 4.27]], "born_charges_e": [{"site": "Sr", "mean": 2.64, "tensor": [[3.19, 0, 0.31], [0, 2.34, 0], [0.24, 0, 2.39]]}, {"site": "Pd", "mean": 2.74, "tensor": [[2.36, 0, -1.1], [0, 2.57, 0], [-1.21, 0, 3.28]]}, {"site": "Sn", "mean": 3.78, "tensor": [[2.32, 0, -0.79], [0, 4.68, 0], [-0.54, 0, 4.33]]}, {"site": "O1", "mean": -1.89, "tensor": [[-1.18, 0, 0.18], [0, -1.53, 0], [0.01, 0, -2.97]]}, {"site": "O2", "mean": -2.1, "tensor": [[-1.9, 0, 0.53], [0, -2.74, 0], [0.22, 0, -1.66]]}, {"site": "O3", "mean": -1.9, "tensor": [[-1.81, -0.68, 0.16], [-0.74, -2.02, 0.28], [0.34, 0.31, -1.87]]}]}, "structure": {"cell": {"a": 11.816, "b": 6.421, "c": 5.283, "beta": 109.82}, "sites": [["Sr", "4i", 0.2807, 0, 0.8412], ["Pd", "2a", 0, 0, 0], ["Sn", "4h", 0, 0.2597, 0.5], ["O", "4i", 0.0944, 0, 0.3967], ["O", "4i", 0.3891, 0, 0.5224], ["O", "8j", 0.1002, 0.2134, 0.8951]], "relaxed_in": "r²SCAN", "starting_structure": "a guess, made by putting other elements into another crystal's structure, and relaxing or resizing it with learned potentials"}, "ground_state": {"method": "r²SCAN", "program": "dft", "energy_above_hull_meV_per_atom": 0, "magnetic_order": "none"}, "run_times": {"this_property": ["HSE06 single point (13 atoms, 24 k-points): 11 s on 16 vCPUs (AMD EPYC).", "HSE06 DFPT permittivity and Born charges with their ground state (13 atoms, 24 k-points, further k-points of its own for the field's response): 55 s on 16 vCPUs (Intel Xeon).", "Together these used 18 vCPU-minutes."]}}